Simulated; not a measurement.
{"conductor": "NiAl (CsCl type)", "boundary": "Σ5 (310)[001] symmetric tilt boundary", "disorientation_deg": 36.9, "guest": "W in place of Ni", "series": ["The resistance that guests add to the Σ5 (310)[001] symmetric tilt boundary of NiAl (CsCl type)", "The resistance that W adds to conductors' grain boundaries"], "method": "Landauer transmission at zero bias between two semi-infinite perfect crystals, from plane-wave PAW DFT in our DFT code, in r²SCAN, PBEsol and LAK (the meta-GGA of Lebeda, Aschebrock and Kümmel), all on one structure. The junction's potential comes from a slab of 110 atoms, with about 15 Å or more of each crystal, k-points that span 38 Å or more, a Gaussian smearing of 0.1 eV and no search for lower electronic states. Each crystal's potential comes from a bulk run of its own. The plane waves fade out smoothly around 480 eV in r²SCAN, 360 eV in PBEsol and 570 eV in LAK. The conductance per area, G, is averaged over the electrons' energies at 300 K, with the atoms at rest, and is summed over 781 inequivalent k-points in r²SCAN, which the program refined. With G₁ and G₂ the perfect crystals' ballistic conductances, the specific resistance is 1/G − (1/G₁ + 1/G₂)/2, a formula that takes the arriving electrons' directions to be randomised. 1 fΩ m² is 10⁻¹⁵ Ω m². Those sizes and methods are of the cell with 3.86 guests per nm². The clean boundary has the same cutoffs, in its own repeat.", "structure_found_by": "The clean boundary is flat, ordered and at 0 K. 664 trials on interatomic potentials, ranked by the learned potential PET-MAD, proposed its forms, at the crystal's own composition. r²SCAN relaxed the best in a periodic bicrystal, whose boundaries are about 13 Å apart, and this is the lowest that ended soundly, or the simplest that ties with it. It was then set between two perfect crystals at r²SCAN's lattice, which were held at the offset of that bicrystal's grains, and r²SCAN relaxed the 19 Å between them again, in a slab with about 7 Å or more of each. At 1.29 guests per nm², a learned potential proposed the guest's sites, r²SCAN relaxed 4 of them, and the lowest sound one was taken. Each denser cell starts from that site in a smaller repeat, with no new search, so it needn't be the lowest form at its coverage, and whether it would form wasn't calculated. Every cell was relaxed as a bicrystal with guests at one of its two boundaries, whose grains could part and slide, and then between perfect crystals as the clean one was. The guests are an ordered array, and not a random one. The dilute guest had no moment over 0.1 μB, so no cell has spin.", "tests": "On 15 ordered grain boundaries in 11 conductors, 25 Å of each crystal in the slab changed the resistance by at most 0.5%. Relaxing a region about 10 Å thicker around each of those boundaries changed its resistance by at most 2%. As a second code, SIESTA with TBtrans repeated 200 of our smaller ordered boundaries in PBEsol, on the same structures and by the same formula. Of those, 95 had a guest, and 183 were drawn at random. It gave no result on 2 more. Our DFT code's whole resistance differed from SIESTA's by a median 1.3%, and by at most 20%. In seven null tests, in which the guest was the host's own atom in a shaken supercell, the resistance came within 1.5% of the clean boundary's, and our margin for a real change is twice that. Without the refined run, what the guests add in the main method moved by a median 0.2% of the clean boundary's resistance, and by at most 3%, in 51 cells of 19 cases. A null test at copper's coherent twin was then 3.6% off, so without that run the margin is 7% at a boundary that reflects under a tenth.", "lab_check": "We found no usable measurement of what a known amount of an impurity adds to a boundary's resistance. On elemental metals' clean boundaries this method missed its lab check, as in earlier studies, since real polycrystals resisted up to several times as much.", "the_dilute_site": {"about": "In r²SCAN, PBEsol and RPBE, on r²SCAN's structures, scaled to each method's lattice, at a fixed length and at 0 K. A negative energy favours the boundary over the guest's lowest such site in the bulk. That form was also relaxed in a larger cell, of 432 sites, and these energies count from there. In 20 tests, twice the area moved such an energy by about 0.04 eV on average (3 to 6% of the mean size), and by 0.2 eV at most. The lab check above isn't of these energies.", "sort": "in place of Ni", "distance_from_the_boundary's_plane_A": 0.0, "segregation_energy_eV": {"r²SCAN": -1.34, "PBEsol": -1.22, "RPBE": -1.05}}, "by_coverage": [{"guests_per_nm2": 1.29, "guests'_spacing_along_their_rows_and_between_those_A": [8.6, 9.0], "doubts": ["Some of these results are doubtful; see the notes after them."], "results": {"r²SCAN": {"specific_resistance_fOhm_m2": 0.9, "conductance_per_fOhm_m2": 0.5266, "perfect_crystal's_ballistic_conductance_per_fOhm_m2": 1.0, "percent_of_channels_reflected": 47.4, "program's_estimate_of_the_k_sum's_error_in_the_conductance_percent": 0.9}, "PBEsol": {"specific_resistance_fOhm_m2": 0.87, "conductance_per_fOhm_m2": 0.5366, "perfect_crystal's_ballistic_conductance_per_fOhm_m2": 1.01, "percent_of_channels_reflected": 46.7, "program's_estimate_of_the_k_sum's_error_in_the_conductance_percent": 0.9}, "LAK": {"specific_resistance_fOhm_m2": 0.935, "conductance_per_fOhm_m2": 0.516, "perfect_crystal's_ballistic_conductance_per_fOhm_m2": 0.997, "percent_of_channels_reflected": 48.3, "program's_estimate_of_the_k_sum's_error_in_the_conductance_percent": 0.9}}, "clean_boundary's_specific_resistance_fOhm_m2": {"r²SCAN": 0.575, "PBEsol": 0.556, "LAK": 0.595}, "added_resistance_fOhm_m2": {"r²SCAN": 0.325, "PBEsol": 0.314, "LAK": 0.34}, "added_as_percent_of_the_clean": {"r²SCAN": 57, "PBEsol": 56, "LAK": 57}, "agreement": "All 3 methods with a value have it raise the resistance, by 56% to 57%.", "in_r²SCAN": {"guest's_neighbours_within_1.25_times_its_shortest_bonds_A": {"Al": [2.63, 2.63, 2.63, 2.63, 2.75, 2.75, 2.75, 2.75], "Ni": [2.74, 2.74, 2.93, 2.93, 3.16, 3.16]}, "widening_over_the_clean_boundary_A": 0.08, "grains'_slide_from_the_start_A": 0.0, "largest_change_in_a_distance_under_3.5_A_from_the_start_A": 0.02, "guest's_Bader_charge_e": "left out, as the program doubted its basins"}, "notes_on_the_results": {"doubts": ["In r²SCAN and PBEsol and LAK this cell or the clean one lacks the second, refined self-consistent run, so their difference is less sure."]}}, {"guests_per_nm2": 3.86, "guests'_spacing_along_their_rows_and_between_those_A": [2.9, 9.0], "doubts": ["Some of these results are doubtful; see the notes after them."], "results": {"r²SCAN": {"specific_resistance_fOhm_m2": 0.865, "conductance_per_fOhm_m2": 0.5362, "perfect_crystal's_ballistic_conductance_per_fOhm_m2": 1.0, "percent_of_channels_reflected": 46.4, "program's_estimate_of_the_k_sum's_error_in_the_conductance_percent": 0.7}, "PBEsol": {"specific_resistance_fOhm_m2": 0.843, "conductance_per_fOhm_m2": 0.5443, "perfect_crystal's_ballistic_conductance_per_fOhm_m2": 1.01, "percent_of_channels_reflected": 45.9, "program's_estimate_of_the_k_sum's_error_in_the_conductance_percent": 0.6}, "LAK": {"specific_resistance_fOhm_m2": 0.906, "conductance_per_fOhm_m2": 0.5241, "perfect_crystal's_ballistic_conductance_per_fOhm_m2": 0.998, "percent_of_channels_reflected": 47.5, "program's_estimate_of_the_k_sum's_error_in_the_conductance_percent": 0.6}}, "clean_boundary's_specific_resistance_fOhm_m2": {"r²SCAN": 0.575, "PBEsol": 0.556, "LAK": 0.595}, "added_resistance_fOhm_m2": {"r²SCAN": 0.291, "PBEsol": 0.287, "LAK": 0.311}, "added_as_percent_of_the_clean": {"r²SCAN": 51, "PBEsol": 52, "LAK": 52}, "agreement": "All 3 methods with a value have it raise the resistance, by 51% to 52%.", "in_r²SCAN": {"guest's_neighbours_within_1.25_times_its_shortest_bonds_A": {"Al": [2.7, 2.7, 2.7, 2.7, 2.8, 2.8, 2.8, 2.8], "Ni": [2.75, 2.75, 3.26, 3.26], "W": [2.86, 2.86]}, "widening_over_the_clean_boundary_A": 0.22, "grains'_slide_from_the_start_A": 0.01, "largest_change_in_a_distance_under_3.5_A_from_the_start_A": 0.19, "guest's_Bader_charge_e": "left out, as the program doubted its basins"}, "notes_on_the_results": {"doubts": ["In r²SCAN and PBEsol and LAK this cell or the clean one lacks the second, refined self-consistent run, so their difference is less sure."]}}], "the_boundary": {"about": "In r²SCAN, for the clean boundary in the periodic bicrystal. A bond joins unlike atoms within 3.1 Å. An atom is disturbed if its neighbours lie, as a root mean square, over a tenth of the shortest bond from their places in either grain.", "lattice_constants_A": [2.864, 2.864, 2.864], "energy_J_m2": 1.22, "excess_volume_A3_per_A2": 0.39, "repeat's_area_A2": 25.9, "the_boundary's_plane_is": "a mirror", "disturbed_atoms_per_nm2": 38.6, "net_bonds_missing_per_nm2": 15.4, "shortest_distances_A": {"bicrystal": {"Al–Al": 2.55, "Al–Ni": 2.41, "Ni–Ni": 2.36}, "bulk": {"Al–Al": 2.86, "Al–Ni": 2.48, "Ni–Ni": 2.86}}}, "structure_at_3.86_guests_per_nm2": {"guest's_place_among_the_atoms_between_counted_from_0": 21, "repeat_in_the_plane_A": [[2.8638, 0.0, 0.0], [0.0, 9.056, 0.0]], "lower_crystal": {"fills_the_heights_below_A": 3.364, "vectors_A": [[2.8638, 0.0, 0.0], [0.0, 9.056, 0.0], [0.0, -2.7168, 0.9056]], "atoms_A": [["Ni", 0.001, -0.005, 6.534], ["Al", 1.433, -0.91, 8.345]]}, "atoms_between_A": [["Al", 1.433, 3.618, 3.816], ["Ni", 0.001, 8.14, 3.815], ["Al", 1.433, 0.901, 4.718], ["Ni", 0.001, 5.424, 4.724], ["Al", 1.433, 7.234, 5.638], ["Ni", 0.001, 2.716, 5.617], ["Ni", 0.001, 0.005, 6.522], ["Al", 1.433, 4.521, 6.548], ["Ni", 0.001, 6.325, 7.462], ["Al", 1.433, 1.823, 7.429], ["Al", 1.433, 8.162, 8.327], ["Ni", 0.001, 3.616, 8.381], ["Ni", 0.001, 0.949, 9.236], ["Al", 1.433, 5.403, 9.287], ["Ni", 0.001, 7.256, 10.128], ["Al", 1.433, 2.725, 10.203], ["Al", 1.433, 0.028, 10.998], ["Ni", 0.001, 4.453, 11.196], ["Al", 1.433, 6.363, 11.871], ["Ni", 0.001, 1.798, 11.972], ["Al", 1.433, 3.602, 13.18], ["W", 0.001, 8.387, 13.181], ["Ni", 0.001, 1.798, 14.389], ["Al", 1.433, 6.363, 14.49], ["Ni", 0.001, 4.452, 15.165], ["Al", 1.433, 0.028, 15.363], ["Al", 1.433, 2.725, 16.158], ["Ni", 0.001, 7.256, 16.233], ["Al", 1.433, 5.402, 17.074], ["Ni", 0.001, 0.949, 17.125], ["Ni", 0.001, 3.615, 17.98], ["Al", 1.433, 8.161, 18.034], ["Al", 1.433, 1.822, 18.932], ["Ni", 0.001, 6.324, 18.899], ["Al", 1.433, 4.52, 19.813], ["Ni", 0.001, 0.003, 19.839], ["Al", 1.433, 7.233, 20.723], ["Ni", 0.001, 2.715, 20.744], ["Al", 1.433, 0.9, 21.643], ["Ni", 0.001, 5.422, 21.637], ["Al", 1.433, 3.617, 22.545], ["Ni", 0.001, 8.138, 22.546]], "upper_crystal": {"fills_the_heights_above_A": 22.997, "vectors_A": [[-2.8638, 0.0, 0.0], [0.0, -9.056, 0.0], [0.0, 2.7168, 0.9056]], "atoms_A": [["Ni", 0.001, -0.006, 19.827], ["Al", -1.431, 0.899, 21.639]]}}, "run_times": ["r²SCAN relaxation between two leads, in our DFT code (74 atoms): 13 s on one H200.", "r²SCAN relaxation of a bicrystal and its third vector, in our DFT code (168 atoms): 124 s on 32 vCPUs (AMD EPYC).", "r²SCAN relaxation of a bicrystal and its third vector, in our DFT code (168 atoms): 9 s on one H200.", "r²SCAN relaxation between two leads, in our DFT code, 2 runs (74 to 222 atoms): 97 to 398 s each on 32 vCPUs (AMD EPYC 9755).", "r²SCAN transmission in our DFT code, 2 runs (110 to 330 atoms): 77 to 253 s each on one H100.", "PBEsol transmission in our DFT code, 2 runs (110 to 330 atoms): 72 to 194 s each on one H100.", "LAK transmission in our DFT code, 2 runs (110 to 330 atoms): 76 to 293 s each on one H100.", "r²SCAN transmission in our DFT code (110 atoms): 701 s on 32 vCPUs (Intel Xeon).", "PBEsol transmission in our DFT code (110 atoms): 634 s on 32 vCPUs (Intel Xeon).", "LAK transmission in our DFT code (110 atoms): 536 s on 32 vCPUs (AMD EPYC).", "r²SCAN relaxation of a bicrystal and its third vector, in our DFT code, 2 runs (56 atoms): 21 to 159 s each on 16 vCPUs (AMD EPYC, Intel Xeon Platinum 8259CL)."]}